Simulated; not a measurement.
{"step": "CH3CN* + O* → CH2CN* + OH*", "face": "Co(0001)", "about": "Part of a network of reactions for the thermal atomic layer deposition of Co on itself. The slab was cut from the crystal at rev-vdW-DF2's lattice (a = 2.478, c = 4.003 Å), and is 6.0 Å thick, with its lowest 50% of atoms held. It's a magnet in rev-vdW-DF2, with up to 1.7 μB on an atom, and the learned potentials that proposed its structures take no spin. In rev-vdW-DF2's tests of this slab with Cl, CO and an adatom, a finer k-mesh than the energies' moved an energy of adsorption by up to 0.02 eV (1.2%), a wider cell (where the site was the same) by 0.01 eV (0.7%), and more held layers by 0.02 eV (0.9%), where the percentages are of those energies' mean size. r²SCAN+rVV10 makes the clean slab a stronger magnet than rev-vdW-DF2 does (1.80 μB an atom against 1.67), and can stand apart on it: counted from CH₄ and H₂, it puts a C atom 0.67 eV higher, against at most 0.13 on the pure metals without spin.", "method": "Plane-wave PAW DFT in our DFT code. rev-vdW-DF2 made the structures and vibrations, from starts that learned potentials proposed, and r²SCAN+rVV10, optB88-vdW and RPBE are single points on those structures. optB88-vdW is close kin to rev-vdW-DF2, so their agreement shows little, and RPBE has no dispersion, so it binds large fragments too weakly. A star marks what is adsorbed. Each fragment is alone in its cell on a clean face, where a film that grows is crowded and rough. Energies are electronic, with no zero-point energy unless they say so. The slab is Co64, with its lowest 32 atoms held, in a cell of 0.85 nm² by 22.5 Å, with a dipole correction. Its k-mesh is 2×2 shifted for structures and 3×3 shifted for energies, which are extrapolated from a Gaussian smearing of 0.2 eV. Each energy had a search for lower electronic states. rev-vdW-DF2's also tested for a magnet, and the other methods have spin only where it found one. Wavenumbers are with the slab held still, so by the reduced mass the stretch of a bond to one of its atoms is too low, by up to about half where that atom is much the lighter. Reactants and products are each at their lowest found, and apart, from runs that aren't among those timed here. Atoms count as bonded within 1.22 times the sum of their covalent radii plus 0.1 Å, and hollows of different stacking aren't told apart.", "search": "The learned potential PET-MAD began 18 scans and 40 guesses with the bonds half made, and refined the lowest, which it also tried at 24 other places. Another learned potential climbed from 32 copies of the lowest tops. DFT tried 4 of the lowest paths, and a lower one may exist. Moves between sites and conformers are taken to be faster than the step. One calculator jumped between all these structures, which is the likely cause of any warning on its trajectory's energy.", "known_errors": ["Against 15 barriers of small molecules on Ru, Rh, Ir and NiAl, derived from measurements (three are those of functionals that match molecular beams, one of them RPBE), the mean absolute error was 0.41 eV (46% of the mean size) in rev-vdW-DF2, 0.50 (55%) in r²SCAN+rVV10, 0.35 (39%) in optB88-vdW and 0.16 (18%) in RPBE. On average rev-vdW-DF2 put the 7 from the gas 0.56 eV (77%) too low, the 5 splittings on the surface 0.29 eV (31%) too low and the 3 recombinations 0.28 eV (22%) too high. In rev-vdW-DF2, 29 differences between them of over 0.2 eV (0.87 on average) were 58% off, and 86% had the right sign. So rev-vdW-DF2 missed our pass mark (0.2 eV and 25%, with differences under 50% off and 85% right in sign). RPBE met it. Trends between faces are barely tested. No measured case had a halogen, a precursor or a large ligand, or was on Mo or a silicide.", "A random 162 steps were searched again on PET-MAD alone, about three times as hard and from another seed. In rev-vdW-DF2 its top was over 0.1 eV lower (about 14% of a typical barrier) in 24, and that much higher in 11. Only 10 of the lower ones were converged saddles that lead to the products, and those were at most 0.5 eV lower.", "As a test of the program alone, VASP made r²SCAN+rVV10 single points on the same structures for 1099 steps of smaller fragments without spin. Its barriers differed from our DFT code's by a mean 0.004 eV (0.6% of their mean size), and by at most 0.03."], "outcome": "The top is a saddle that was converged on DFT's forces, with a negative curvature along its mode. DFT relaxations from its two sides gave the structures before and after it. Those could stop at 0.05 eV/Å, so either may be a shelf and no true minimum.", "top_above_the_reactants_eV": {"rev-vdW-DF2": 1.37, "r²SCAN+rVV10": 1.31, "optB88-vdW": 1.37, "RPBE": 1.4, "range": "0.09 eV, 7% of their mean size (0.06 eV without RPBE)"}, "reaction_energy_eV": {"rev-vdW-DF2": 0.7, "r²SCAN+rVV10": 0.56, "optB88-vdW": 0.74, "RPBE": 0.81, "range": "0.25 eV, 36% of their mean size (0.18 eV without RPBE)", "signs": "agree"}, "rates": {"about": "By transition-state theory, at kT/h over the highest in free energy of the top and the two sides, with no tunnelling, diffusion or count of equivalent paths. Where two fragments meet, a constant is per site, and is to be multiplied by both coverages. The adsorbate's atoms vibrate harmonically on a rigid slab, with imaginary modes and those under 50 cm⁻¹ raised to that, which understates the entropy of what is loosely bound.", "°C": [200, 300, 400], "forward": {"rev-vdW-DF2_zero_point_change_to_the_top_eV": -0.16, "rev-vdW-DF2_prefactor_over_the_top_at_300_°C_per_s": "3.7e+12", "log10_rate_constant_per_s": {"rev-vdW-DF2": [-0.4, 1.9, 3.5], "r²SCAN+rVV10": [0.2, 2.4, 4.0], "optB88-vdW": [-0.5, 1.9, 3.5], "RPBE": [-0.7, 1.7, 3.3], "range": [0.9, 0.7, 0.7], "range_without_RPBE": [0.7, 0.5, 0.5]}}, "backward": {"rev-vdW-DF2_zero_point_change_to_the_top_eV": -0.1, "rev-vdW-DF2_prefactor_over_the_top_at_300_°C_per_s": "2.0e+12", "log10_rate_constant_per_s": {"rev-vdW-DF2": [6.2, 7.3, 8.0], "r²SCAN+rVV10": [5.3, 6.5, 7.4], "optB88-vdW": [6.6, 7.6, 8.3], "RPBE": [7.0, 7.9, 8.6], "range": [1.7, 1.4, 1.2], "range_without_RPBE": [1.3, 1.1, 0.9]}}}, "in_rev-vdW-DF2": {"apart": {"CH3CN*": "C to 3 Co; N to 3 Co", "O*": "O to 3 Co", "CH2CN*": "C to 1 Co; C to 3 Co; N to 3 Co", "OH*": "O to 3 Co"}, "along_the_path": {"before": {"eV_against_the_top_on_the_structures_mesh": -1.17, "parting_C1–H4_Å": 1.1, "forming_H4–O7_Å": 2.3, "bonded": "C to 3 Co; N to 3 Co; O to 3 Co"}, "top": {"eV_against_the_top_on_the_structures_mesh": 0.0, "parting_C1–H4_Å": 1.53, "forming_H4–O7_Å": 1.15, "bonded": "C to 1 Co; N to 3 Co; O to 3 Co"}, "after": {"eV_against_the_top_on_the_structures_mesh": -0.19, "parting_C1–H4_Å": 3.18, "forming_H4–O7_Å": 0.97, "bonded": "C to 1 Co; N to 3 Co; O to 3 Co"}}, "at_the_top": {"bonds_to_the_slab_Å": {"C5–Co(s)": [1.96], "N6–Co(s)": [1.9, 1.96, 2.02], "O7–Co(s)": [1.92, 1.95, 2.0]}, "own_bonds_Å": {"C1–H2": 1.09, "C1–H3": 1.1, "C1–C5": 1.4, "C5–N6": 1.29, "H4–O7": 1.15}, "bader_charge_e": -1.45, "bader_charges_e": {"C1": -0.12, "H2": 0.05, "H3": 0.05, "H4": 0.47, "C5": 0.35, "N6": -1.19, "O7": -1.07}, "work_function_eV": {"clean": 5.21, "with_it": 4.84}, "d_band_centre_of_the_bonded_atoms_when_clean_eV": -1.39, "moment_of_the_cell_μB": {"clean": 106.89, "with_it": 106.18}, "largest_move_of_a_slab_atom_Å": 0.12, "wavenumbers_cm-1": "1070i 140 171 246 272 307 317 335 407 494 554 588 862 993 1017 1150 1280 1385 1590 3002 3102", "structure_Å": "C1 0.00 0.00 2.88; H2 -1.02 0.33 3.07; H3 0.61 -0.24 3.75; H4 -0.36 -1.31 2.17; C5 0.66 0.60 1.81; N6 1.87 0.78 1.36; O7 -0.62 -2.06 1.34; Co(s) 0.50 1.56 0.10; Co(s) 3.06 1.55 0.10; Co(s) 1.88 -0.63 0.01; Co(s) -1.95 -2.76 0.10; Co(s) 0.63 -2.77 0.07; Co(s) -0.70 -0.57 0.01"}}, "run_times": ["a search for a fragment's poses with the learned potential PET-MAD (70 atoms): 468 s on 16 vCPUs (AMD EPYC).", "a search for a step's saddles with the learned potential PET-MAD (71 atoms): 1,699 s on 16 vCPUs (AMD EPYC).", "rev-vdW-DF2 search for a saddle and its ends in our DFT code, with the learned potential PET-MAD choosing the steps, 2 runs (71 atoms): 890 to 1,014 s each on 16 vCPUs (AMD EPYC, Intel Xeon).", "rev-vdW-DF2 relaxation of a slab in our DFT code (64 atoms): 82 s on 16 vCPUs (Intel Xeon).", "rev-vdW-DF2 single point on a slab in our DFT code, with a search for lower electronic states, 3 runs (64 to 71 atoms): 138 to 325 s each on 16 vCPUs (Intel Xeon).", "r²SCAN+rVV10 single point on a slab in our DFT code, with a search for lower electronic states, 2 runs (64 to 71 atoms): 241 to 777 s each on 16 vCPUs (AMD EPYC, Intel Xeon).", "optB88-vdW single point on a slab in our DFT code, with a search for lower electronic states, 2 runs (64 to 71 atoms): 145 to 277 s each on 16 vCPUs (AMD EPYC, Intel Xeon).", "RPBE single point on a slab in our DFT code, with a search for lower electronic states, 2 runs (64 to 71 atoms): 124 to 337 s each on 16 vCPUs (AMD EPYC, Intel Xeon).", "searches for saddles and their ends with a learned potential, and not DFT (71 atoms): 7 s on one shared H100.", "rev-vdW-DF2 force constants of an adsorbate by finite differences in our DFT code, 2 runs (71 atoms): 593 to 611 s each on 16 vCPUs (AMD EPYC)."]}